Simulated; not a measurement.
{"series": "A monolayer of SnSe", "what_changes": "the biaxial strain", "about": "These values are gathered from the members' own records, and the series may have further members that aren't given here. A pair of members is compared in the methods that have both. The methods disagree on it if two put it in opposite orders, each by more than any stated margin, and it's otherwise too close to tell if one is within that margin. Signs are counted likewise. A percentage is null where the mean size is within the margin. Agreement between methods doesn't show that they're right.", "quantities": [{"quantity": "the size of the polarisation along x, in pC/m", "methods_and_checks": ["Plane-wave PAW DFT in VASP, for free-standing layers with static nuclei, each in its method's own structure. Any values in HSE06 or the RPA are instead single points on the r²SCAN+rVV10 structures. Each layer's type of structure is assumed, and it may never have been made in that form. The layer has two puckered planes, in a rectangular cell of 4 atoms. Its polar shift is the metals' along x (armchair), against the chalcogens that they face across the layer. The barrier is the top of the path over the polar form, with that form's lattice held. A free lattice could instead turn its polar axis by way of the form with the shift along the diagonal, which lies far lower. Polarisations, energies and gaps weren't checked against measurements. r²SCAN+rVV10's polar displacements are 21% off those measured in bulk crystals."], "members": [{"member": "−4% strain", "note": "Its own record lists a doubt.", "r²SCAN+rVV10": 247.0, "r²SCAN": 307.0, "HSE06": 247.0, "PBEsol": 0.0, "LDA": 0.0}, {"member": "−2% strain", "note": "Its own record lists a doubt.", "r²SCAN+rVV10": 279.0, "r²SCAN": 331.0, "HSE06": 278.0, "PBEsol": 0.0, "LDA": 0.0}, {"member": "−1% strain", "r²SCAN+rVV10": 293.0, "r²SCAN": 340.0, "HSE06": 290.0, "PBEsol": 0.0, "LDA": 0.0}, {"member": "0% strain", "r²SCAN+rVV10": 306.0, "r²SCAN": 348.0, "HSE06": 303.0, "PBEsol": 0.0, "LDA": 0.0}, {"member": "+1% strain", "note": "In PBEsol and LDA its energies are single points with 20×20 k-points, which is finer than in most cases.", "r²SCAN+rVV10": 316.0, "r²SCAN": 353.0, "PBEsol": 118.0, "LDA": 114.0, "HSE06": 313.0}, {"member": "+2% strain", "note": "In PBEsol and LDA its energies are single points with 20×20 k-points, which is finer than in most cases.", "r²SCAN+rVV10": 325.0, "r²SCAN": 357.0, "PBEsol": 168.0, "LDA": 166.0, "HSE06": 321.0}, {"member": "+4% strain", "r²SCAN+rVV10": 335.0, "r²SCAN": 362.0, "PBEsol": 227.0, "LDA": 228.0, "HSE06": 331.0}], "agreement": {"margin": 2.0, "all methods": {"on_each_member's_sign": {"agree": 3, "disagree": 0, "too_close_to_tell": 4}, "on_each_pair's_order": {"agree": 15, "disagree": 0, "too_close_to_tell": 6}}, "r²SCAN against r²SCAN+rVV10": {"on_each_member's_sign": {"agree": 7, "disagree": 0}, "on_each_pair's_order": {"agree": 21, "disagree": 0}, "mean_difference": 42.4, "mean_absolute_difference_as_percent_of_the_mean_size": 14.1, "mean_absolute_difference_in_changes_between_members_as_percent_of_their_mean_size": 39.3}, "HSE06 against r²SCAN+rVV10": {"on_each_member's_sign": {"agree": 7, "disagree": 0}, "on_each_pair's_order": {"agree": 21, "disagree": 0}, "mean_difference": -2.57, "mean_absolute_difference_as_percent_of_the_mean_size": 0.9, "mean_absolute_difference_in_changes_between_members_as_percent_of_their_mean_size": 4.7}, "PBEsol against r²SCAN+rVV10": {"on_each_member's_sign": {"agree": 3, "disagree": 0, "too_close_to_tell": 4}, "on_each_pair's_order": {"agree": 15, "disagree": 0, "too_close_to_tell": 6}, "mean_difference": -227.0, "mean_absolute_difference_as_percent_of_the_mean_size": 75.6, "mean_absolute_difference_in_changes_between_members_as_percent_of_their_mean_size": 249.9}, "LDA against r²SCAN+rVV10": {"on_each_member's_sign": {"agree": 3, "disagree": 0, "too_close_to_tell": 4}, "on_each_pair's_order": {"agree": 15, "disagree": 0, "too_close_to_tell": 6}, "mean_difference": -228.0, "mean_absolute_difference_as_percent_of_the_mean_size": 75.8, "mean_absolute_difference_in_changes_between_members_as_percent_of_their_mean_size": 248.5}}}, {"quantity": "the barrier to uniform reversal with the lattice held, in meV per cell", "methods_and_checks": ["Plane-wave PAW DFT in VASP, for free-standing layers with static nuclei, each in its method's own structure. Any values in HSE06 or the RPA are instead single points on the r²SCAN+rVV10 structures. Each layer's type of structure is assumed, and it may never have been made in that form. The layer has two puckered planes, in a rectangular cell of 4 atoms. Its polar shift is the metals' along x (armchair), against the chalcogens that they face across the layer. The barrier is the top of the path over the polar form, with that form's lattice held. A free lattice could instead turn its polar axis by way of the form with the shift along the diagonal, which lies far lower. Polarisations, energies and gaps weren't checked against measurements. r²SCAN+rVV10's polar displacements are 21% off those measured in bulk crystals."], "members": [{"member": "−4% strain", "note": "Its own record lists a doubt.", "r²SCAN+rVV10": 21.24, "r²SCAN": 49.2, "HSE06": 21.21}, {"member": "−2% strain", "note": "Its own record lists a doubt.", "r²SCAN+rVV10": 38.7, "r²SCAN": 77.76, "HSE06": 33.16}, {"member": "−1% strain", "r²SCAN+rVV10": 51.62, "r²SCAN": 96.03, "HSE06": 45.64}, {"member": "0% strain", "r²SCAN+rVV10": 66.63, "r²SCAN": 114.68, "HSE06": 58.39, "RPA@PBEsol": 64.61}, {"member": "+1% strain", "note": "In PBEsol and LDA its energies are single points with 20×20 k-points, which is finer than in most cases.", "r²SCAN+rVV10": 81.72, "r²SCAN": 131.94, "PBEsol": 0.27, "LDA": 0.22, "HSE06": 72.22}, {"member": "+2% strain", "note": "In PBEsol and LDA its energies are single points with 20×20 k-points, which is finer than in most cases.", "r²SCAN+rVV10": 95.97, "r²SCAN": 148.74, "PBEsol": 1.22, "LDA": 1.08, "HSE06": 85.07, "RPA@PBEsol": 89.24}, {"member": "+4% strain", "r²SCAN+rVV10": 122.72, "r²SCAN": 179.17, "PBEsol": 5.81, "LDA": 5.53, "HSE06": 110.21}], "agreement": {"margin": 0.5, "all methods": {"on_each_member's_sign": {"agree": 6, "disagree": 0, "too_close_to_tell": 1}, "on_each_pair's_order": {"agree": 21, "disagree": 0}}, "r²SCAN against r²SCAN+rVV10": {"on_each_member's_sign": {"agree": 7, "disagree": 0}, "on_each_pair's_order": {"agree": 21, "disagree": 0}, "mean_difference": 45.6, "mean_absolute_difference_as_percent_of_the_mean_size": 66.6, "mean_absolute_difference_in_changes_between_members_as_percent_of_their_mean_size": 26.4}, "HSE06 against r²SCAN+rVV10": {"on_each_member's_sign": {"agree": 7, "disagree": 0}, "on_each_pair's_order": {"agree": 21, "disagree": 0}, "mean_difference": -7.53, "mean_absolute_difference_as_percent_of_the_mean_size": 11.0, "mean_absolute_difference_in_changes_between_members_as_percent_of_their_mean_size": 11.5}, "PBEsol against r²SCAN+rVV10": {"on_each_member's_sign": {"agree": 2, "disagree": 0, "too_close_to_tell": 1}, "on_each_pair's_order": {"agree": 3, "disagree": 0}, "mean_difference": -97.7, "mean_absolute_difference_as_percent_of_the_mean_size": 97.6, "mean_absolute_difference_in_changes_between_members_as_percent_of_their_mean_size": 86.5}, "LDA against r²SCAN+rVV10": {"on_each_member's_sign": {"agree": 2, "disagree": 0, "too_close_to_tell": 1}, "on_each_pair's_order": {"agree": 3, "disagree": 0}, "mean_difference": -97.9, "mean_absolute_difference_as_percent_of_the_mean_size": 97.7, "mean_absolute_difference_in_changes_between_members_as_percent_of_their_mean_size": 87.0}, "RPA@PBEsol against r²SCAN+rVV10": {"on_each_member's_sign": {"agree": 2, "disagree": 0}, "on_each_pair's_order": {"agree": 1, "disagree": 0}, "mean_difference": -4.38, "mean_absolute_difference_as_percent_of_the_mean_size": 5.4, "mean_absolute_difference_in_changes_between_members_as_percent_of_their_mean_size": 16.1}}}, {"quantity": "the energy with no polar shift over the polar form's, on that form's lattice, in meV per cell", "methods_and_checks": ["Plane-wave PAW DFT in VASP, for free-standing layers with static nuclei, each in its method's own structure. Any values in HSE06 or the RPA are instead single points on the r²SCAN+rVV10 structures. Each layer's type of structure is assumed, and it may never have been made in that form. The layer has two puckered planes, in a rectangular cell of 4 atoms. Its polar shift is the metals' along x (armchair), against the chalcogens that they face across the layer. The barrier is the top of the path over the polar form, with that form's lattice held. A free lattice could instead turn its polar axis by way of the form with the shift along the diagonal, which lies far lower. Polarisations, energies and gaps weren't checked against measurements. r²SCAN+rVV10's polar displacements are 21% off those measured in bulk crystals."], "members": [{"member": "−4% strain", "note": "Its own record lists a doubt.", "r²SCAN+rVV10": 21.2, "r²SCAN": 53.62, "PBEsol": 0.0, "LDA": 0.0, "HSE06": 21.21}, {"member": "−2% strain", "note": "Its own record lists a doubt.", "r²SCAN+rVV10": 39.1, "r²SCAN": 93.06, "PBEsol": 0.0, "LDA": 0.0, "HSE06": 33.34}, {"member": "−1% strain", "r²SCAN+rVV10": 55.84, "r²SCAN": 120.65, "PBEsol": 0.0, "LDA": 0.0, "HSE06": 49.07}, {"member": "0% strain", "r²SCAN+rVV10": 77.41, "r²SCAN": 152.32, "PBEsol": 0.0, "LDA": 0.0, "HSE06": 68.54}, {"member": "+1% strain", "note": "In PBEsol and LDA its energies are single points with 20×20 k-points, which is finer than in most cases.", "r²SCAN+rVV10": 102.91, "r²SCAN": 187.21, "PBEsol": 1.02, "LDA": 0.71, "HSE06": 91.66}, {"member": "+2% strain", "note": "In PBEsol and LDA its energies are single points with 20×20 k-points, which is finer than in most cases.", "r²SCAN+rVV10": 132.0, "r²SCAN": 224.69, "PBEsol": 6.12, "LDA": 5.29, "HSE06": 117.91}, {"member": "+4% strain", "r²SCAN+rVV10": 198.42, "r²SCAN": 306.07, "PBEsol": 29.38, "LDA": 27.58, "HSE06": 180.12}], "agreement": {"margin": 0.5, "all methods": {"on_each_member's_sign": {"agree": 3, "disagree": 0, "too_close_to_tell": 4}, "on_each_pair's_order": {"agree": 15, "disagree": 0, "too_close_to_tell": 6}}, "r²SCAN against r²SCAN+rVV10": {"on_each_member's_sign": {"agree": 7, "disagree": 0}, "on_each_pair's_order": {"agree": 21, "disagree": 0}, "mean_difference": 73.0, "mean_absolute_difference_as_percent_of_the_mean_size": 81.5, "mean_absolute_difference_in_changes_between_members_as_percent_of_their_mean_size": 42.2}, "PBEsol against r²SCAN+rVV10": {"on_each_member's_sign": {"agree": 3, "disagree": 0, "too_close_to_tell": 4}, "on_each_pair's_order": {"agree": 15, "disagree": 0, "too_close_to_tell": 6}, "mean_difference": -84.3, "mean_absolute_difference_as_percent_of_the_mean_size": 94.2, "mean_absolute_difference_in_changes_between_members_as_percent_of_their_mean_size": 86.7}, "LDA against r²SCAN+rVV10": {"on_each_member's_sign": {"agree": 3, "disagree": 0, "too_close_to_tell": 4}, "on_each_pair's_order": {"agree": 15, "disagree": 0, "too_close_to_tell": 6}, "mean_difference": -84.8, "mean_absolute_difference_as_percent_of_the_mean_size": 94.6, "mean_absolute_difference_in_changes_between_members_as_percent_of_their_mean_size": 87.7}, "HSE06 against r²SCAN+rVV10": {"on_each_member's_sign": {"agree": 7, "disagree": 0}, "on_each_pair's_order": {"agree": 21, "disagree": 0}, "mean_difference": -9.29, "mean_absolute_difference_as_percent_of_the_mean_size": 10.4, "mean_absolute_difference_in_changes_between_members_as_percent_of_their_mean_size": 9.9}}}, {"quantity": "the polar shift along x, in Å", "methods_and_checks": ["Plane-wave PAW DFT in VASP, for free-standing layers with static nuclei, each in its method's own structure. Any values in HSE06 or the RPA are instead single points on the r²SCAN+rVV10 structures. Each layer's type of structure is assumed, and it may never have been made in that form. The layer has two puckered planes, in a rectangular cell of 4 atoms. Its polar shift is the metals' along x (armchair), against the chalcogens that they face across the layer. The barrier is the top of the path over the polar form, with that form's lattice held. A free lattice could instead turn its polar axis by way of the form with the shift along the diagonal, which lies far lower. Polarisations, energies and gaps weren't checked against measurements. r²SCAN+rVV10's polar displacements are 21% off those measured in bulk crystals."], "members": [{"member": "−4% strain", "note": "Its own record lists a doubt.", "r²SCAN+rVV10": 0.253, "r²SCAN": 0.323, "PBEsol": 0.002, "LDA": 0.001}, {"member": "−2% strain", "note": "Its own record lists a doubt.", "r²SCAN+rVV10": 0.301, "r²SCAN": 0.376, "PBEsol": -0.001, "LDA": -0.001}, {"member": "−1% strain", "r²SCAN+rVV10": 0.329, "r²SCAN": 0.408, "PBEsol": -0.001, "LDA": -0.002}, {"member": "0% strain", "r²SCAN+rVV10": 0.364, "r²SCAN": 0.443, "PBEsol": 0.007, "LDA": 0.003}, {"member": "+1% strain", "note": "In PBEsol and LDA its energies are single points with 20×20 k-points, which is finer than in most cases.", "r²SCAN+rVV10": 0.4, "r²SCAN": 0.478, "PBEsol": 0.125, "LDA": 0.115}, {"member": "+2% strain", "note": "In PBEsol and LDA its energies are single points with 20×20 k-points, which is finer than in most cases.", "r²SCAN+rVV10": 0.437, "r²SCAN": 0.514, "PBEsol": 0.193, "LDA": 0.182}, {"member": "+4% strain", "r²SCAN+rVV10": 0.509, "r²SCAN": 0.586, "PBEsol": 0.302, "LDA": 0.29}], "agreement": {"margin": 0.01, "all methods": {"on_each_member's_sign": {"agree": 3, "disagree": 0, "too_close_to_tell": 4}, "on_each_pair's_order": {"agree": 15, "disagree": 0, "too_close_to_tell": 6}}, "r²SCAN against r²SCAN+rVV10": {"on_each_member's_sign": {"agree": 7, "disagree": 0}, "on_each_pair's_order": {"agree": 21, "disagree": 0}, "mean_difference": 0.0764, "mean_absolute_difference_as_percent_of_the_mean_size": 20.6, "mean_absolute_difference_in_changes_between_members_as_percent_of_their_mean_size": 3.2}, "PBEsol against r²SCAN+rVV10": {"on_each_member's_sign": {"agree": 3, "disagree": 0, "too_close_to_tell": 4}, "on_each_pair's_order": {"agree": 15, "disagree": 0, "too_close_to_tell": 6}, "mean_difference": -0.281, "mean_absolute_difference_as_percent_of_the_mean_size": 75.8, "mean_absolute_difference_in_changes_between_members_as_percent_of_their_mean_size": 60.6}, "LDA against r²SCAN+rVV10": {"on_each_member's_sign": {"agree": 3, "disagree": 0, "too_close_to_tell": 4}, "on_each_pair's_order": {"agree": 15, "disagree": 0, "too_close_to_tell": 6}, "mean_difference": -0.286, "mean_absolute_difference_as_percent_of_the_mean_size": 77.3, "mean_absolute_difference_in_changes_between_members_as_percent_of_their_mean_size": 56.8}}}, {"quantity": "the gap, in eV", "methods_and_checks": ["Plane-wave PAW DFT in VASP, for free-standing layers with static nuclei, each in its method's own structure. Any values in HSE06 or the RPA are instead single points on the r²SCAN+rVV10 structures. Each layer's type of structure is assumed, and it may never have been made in that form. The layer has two puckered planes, in a rectangular cell of 4 atoms. Its polar shift is the metals' along x (armchair), against the chalcogens that they face across the layer. The barrier is the top of the path over the polar form, with that form's lattice held. A free lattice could instead turn its polar axis by way of the form with the shift along the diagonal, which lies far lower. Polarisations, energies and gaps weren't checked against measurements. r²SCAN+rVV10's polar displacements are 21% off those measured in bulk crystals."], "members": [{"member": "−4% strain", "note": "Its own record lists a doubt.", "r²SCAN+rVV10": 1.105, "r²SCAN": 1.125, "PBEsol": 0.919, "PBEsol with spin–orbit coupling": 0.896, "LDA": 0.891, "HSE06": 1.409}, {"member": "−2% strain", "note": "Its own record lists a doubt.", "r²SCAN+rVV10": 1.217, "r²SCAN": 1.24, "PBEsol": 0.537, "PBEsol with spin–orbit coupling": 0.499, "LDA": 0.538, "HSE06": 1.438}, {"member": "−1% strain", "r²SCAN+rVV10": 1.267, "r²SCAN": 1.348, "PBEsol": 0.586, "PBEsol with spin–orbit coupling": 0.547, "LDA": 0.552, "HSE06": 1.492}, {"member": "0% strain", "r²SCAN+rVV10": 1.376, "r²SCAN": 1.476, "PBEsol": 0.643, "PBEsol with spin–orbit coupling": 0.599, "LDA": 0.598, "HSE06": 1.61}, {"member": "+1% strain", "note": "In PBEsol and LDA its energies are single points with 20×20 k-points, which is finer than in most cases.", "r²SCAN+rVV10": 1.497, "r²SCAN": 1.605, "PBEsol": 0.736, "PBEsol with spin–orbit coupling": 0.697, "LDA": 0.684, "HSE06": 1.741}, {"member": "+2% strain", "note": "In PBEsol and LDA its energies are single points with 20×20 k-points, which is finer than in most cases.", "r²SCAN+rVV10": 1.58, "r²SCAN": 1.719, "PBEsol": 0.833, "PBEsol with spin–orbit coupling": 0.797, "LDA": 0.778, "HSE06": 1.828}, {"member": "+4% strain", "r²SCAN+rVV10": 1.656, "r²SCAN": 1.784, "PBEsol": 1.017, "PBEsol with spin–orbit coupling": 0.986, "LDA": 0.96, "HSE06": 1.929}], "agreement": {"margin": 0.02, "all methods": {"on_each_member's_sign": {"agree": 7, "disagree": 0}, "on_each_pair's_order": {"agree": 15, "disagree": 5, "too_close_to_tell": 1}}, "r²SCAN against r²SCAN+rVV10": {"on_each_member's_sign": {"agree": 7, "disagree": 0}, "on_each_pair's_order": {"agree": 21, "disagree": 0}, "mean_difference": 0.0856, "mean_absolute_difference_as_percent_of_the_mean_size": 6.2, "mean_absolute_difference_in_changes_between_members_as_percent_of_their_mean_size": 22.8}, "PBEsol against r²SCAN+rVV10": {"on_each_member's_sign": {"agree": 7, "disagree": 0}, "on_each_pair's_order": {"agree": 16, "disagree": 5}, "mean_difference": -0.632, "mean_absolute_difference_as_percent_of_the_mean_size": 45.6, "mean_absolute_difference_in_changes_between_members_as_percent_of_their_mean_size": 76.4}, "PBEsol with spin–orbit coupling against r²SCAN+rVV10": {"on_each_member's_sign": {"agree": 7, "disagree": 0}, "on_each_pair's_order": {"agree": 16, "disagree": 5}, "mean_difference": -0.668, "mean_absolute_difference_as_percent_of_the_mean_size": 48.2, "mean_absolute_difference_in_changes_between_members_as_percent_of_their_mean_size": 78.9}, "LDA against r²SCAN+rVV10": {"on_each_member's_sign": {"agree": 7, "disagree": 0}, "on_each_pair's_order": {"agree": 15, "disagree": 5, "too_close_to_tell": 1}, "mean_difference": -0.671, "mean_absolute_difference_as_percent_of_the_mean_size": 48.4, "mean_absolute_difference_in_changes_between_members_as_percent_of_their_mean_size": 81.4}, "HSE06 against r²SCAN+rVV10": {"on_each_member's_sign": {"agree": 7, "disagree": 0}, "on_each_pair's_order": {"agree": 21, "disagree": 0}, "mean_difference": 0.25, "mean_absolute_difference_as_percent_of_the_mean_size": 18.0, "mean_absolute_difference_in_changes_between_members_as_percent_of_their_mean_size": 13.8}}}]}